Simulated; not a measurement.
{"formula": "Na3Sr3Sb2As", "space_group": "P-62m", "property": "effective masses", "method": {"name": "r²SCAN+rVV10 without spin–orbit coupling or phonons, as the bare bands' conductivity masses, averaged over each edge's carriers at 300 K", "program": "The DFT code and BoltzTraP2 26.3.1", "known_error": "In our tests against HSE06 with spin–orbit coupling, r²SCAN's mean masses were 8% off for the electrons of 12 semiconductors and 13% off for the holes of nine, which were mostly too light."}, "notes": ["A carrier's mass is the harmonic mean over directions.", "The distance to the next band is the least at one k-point, among the states within 0.1 eV of the edge.", "Spin–orbit coupling on its heavy atoms can change the masses markedly.", "The remaining notes are on the crystal's structure and ground state.", "The gap in r²SCAN+rVV10 is typically 20 to 30% too narrow, by our tests."], "values": {"electron_mass_mₑ": 0.32, "electron_masses_by_direction_mₑ": {"in the ab plane": 0.88, "along c": 0.14}, "electron_density_of_states_mass_mₑ": 0.52, "effective_density_of_conduction_states_at_300_K_per_cm3": 9.3e+18, "conduction_bottom_at": "Γ", "distance_to_the_next_conduction_band_eV": 0.02, "hole_mass_mₑ": 0.39, "hole_masses_by_direction_mₑ": {"in the ab plane": 1.7, "along c": 0.15}, "hole_density_of_states_mass_mₑ": 0.68, "effective_density_of_valence_states_at_300_K_per_cm3": 1.4e+19, "valence_top_at": "Γ", "distance_to_the_next_valence_band_eV": 0.17}, "structure": {"cell": {"a": 8.096, "c": 4.758}, "sites": [["Na", "3f", 0.2338, 0, 0], ["Sr", "3g", 0.5973, 0, 0.5], ["Sb", "2c", "1/3", "2/3", 0], ["As", "1b", 0, 0, 0.5]], "relaxed_in": "r²SCAN+rVV10", "starting_structure": "a calculated one from the Open Quantum Materials Database"}, "ground_state": {"method": "r²SCAN+rVV10", "program": "dft", "energy_above_hull_meV_per_atom": 9, "magnetic_order": "none"}, "run_times": {"this_property": ["r²SCAN+rVV10 single point with band energies (9 atoms, 45 k-points, bands at 25 k-points): 12 s on 4 vCPUs (Intel Xeon).", "r²SCAN+rVV10 single point with band energies, 5 runs (9 atoms, 45 k-points): from 7 s (bands at 70 k-points) to 21 s (bands at 320 k-points) on 16 vCPUs, summing to 78 s.", "BoltzTraP2, band interpolation and Boltzmann transport (9 atoms, 6 bands, 260 irreducible k-points): 13 s on 4 vCPUs (AMD EPYC).", "Together these used 22 vCPU-minutes."]}}